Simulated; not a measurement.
{"formula": "CaMn2Si2C", "space_group": "P4/mmm", "property": "altermagnetism and spin splitting", "method": {"name": "r²SCAN", "program": "dft", "known_error": "Its classing of a given order agreed with a second analysis for all 137 antiferromagnets in our tests, so it is as sure as the calculated order and structure."}, "notes": ["The remaining notes are on the crystal's structure and ground state.", "r²SCAN can give a metal moments that are too large, or that the real one lacks, and can choose the wrong order."], "structure": {"cell": {"a": 3.993, "c": 5.393}, "sites": [["Ca", "1a", 0, 0, 0], ["Mn", "2e", 0, 0.5, 0.5], ["Si", "2h", 0.5, 0.5, 0.224], ["C", "1b", 0, 0, 0.5]], "relaxed_in": "r²SCAN", "starting_structure": "a calculated one, made by putting other elements into a structure from the Materials Project or the Crystallography Open Database and relaxing it with the learned potential PET-OMat"}, "values": {"is_altermagnet": false, "largest_spin_moment_within_a_sphere_μB": 2.49, "best_other_order_less_best_altermagnet_meV_per_magnetic_atom": -131}, "ground_state": {"method": "r²SCAN", "program": "dft", "energy_above_hull_meV_per_atom": 139, "magnetic_order": "antiferromagnetic"}, "notes_on_the_results": {"notes": ["In the calculated order, spins are parallel out to 3.99 Å, and opposed in all of the Mn–Mn pairs at 5.39 Å and in none at 5.65 Å. The real crystal's pattern can be another.", "It isn't an altermagnet, since a translation takes one spin's atoms to the other's, which makes the two spins' bands the same at every k-point. Of the orders that were searched, the best altermagnet lies 131 meV per Mn higher. That compares the best order of each sort on the structure and k-points of the search's rougher runs, and so leaves out what each gains by relaxing."]}}